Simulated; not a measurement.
{"formula": "Cs5As2Br12", "space_group": "R-3m", "property": "plasma frequency and Fermi velocity", "method": {"name": "r²SCAN+rVV10", "program": "The DFT code and BoltzTraP2 26.3.1", "known_error": "In our tests on 28 metals, its plasma frequencies missed the measured ones by 13% in the median and were mostly too high, most of all in the magnets Fe and FeSn, at 1.7 and 2.6 times the measured."}, "notes": ["BoltzTraP2 interpolated the bands from 214 irreducible k-points. The sums over the Fermi surface are at 300 K, without spin–orbit coupling. The plasma frequency is Drude's, unscreened. All electrons are taken to have one mean free path λ, which isn't calculated. Correlations that make electrons heavier are left out."], "caution": "The crystal's structure or ground state is in some doubt; see the notes after the results.", "structure": {"cell": {"a": 7.571, "c": 44.367}, "sites": [["Cs", "3a", 0, 0, 0], ["Cs", "6c", 0, 0, 0.2015], ["Cs", "6c", 0, 0, 0.4012], ["As", "6c", 0, 0, 0.0979], ["Br", "18h", 0.1602, 0.8398, 0.1311], ["Br", "18h", 0.1665, 0.8335, 0.7296]], "relaxed_in": "r²SCAN+rVV10", "starting_structure": "a calculated one from the Alexandria database"}, "values": {"plasma_frequency_eV": 0.75, "rms_fermi_velocity_1e5_m_per_s": 1.22, "resistivity_times_mean_free_path_1e-16_ohm_m2": 117, "lowest_plasma_frequency_eV": 0.27, "highest_plasma_frequency_eV": 0.89, "resistivity_times_mean_free_path_along_best_axis_1e-16_ohm_m2": 83.3, "resistivity_times_mean_free_path_along_worst_axis_1e-16_ohm_m2": 596}, "ground_state": {"method": "r²SCAN+rVV10", "program": "dft", "energy_above_hull_meV_per_atom": 50, "magnetic_order": "none"}, "notes_on_the_results": {"notes": ["The plasma frequency is 0.89 eV in the ab plane and 0.27 along c, with a root mean square of 0.75. On their own k-mesh, these sums have 0.55 states per eV and atom at the Fermi level.", "The resistivity times λ is 83.3 × 10⁻¹⁶ Ω m² in the ab plane and 596 along c, with a harmonic mean of 117.", "The remaining notes are on the crystal's structure and ground state.", "The crystal's relaxation began in space group C2/m with 19 atoms in the primitive cell, and ended within 0.03 Å of the higher symmetry of space group R-3m.", "In our runs, under 1% of the halogen-rich crystals that began from a measured structure were metals without moments. So the real crystal may distort, split its valences or take moments, and have a gap, though HSE06 seldom opened one in such a metal's own structure."]}, "run_times": {"this_property": ["r²SCAN+rVV10 single point with band energies, 5 runs (19 atoms, 72 k-points): from 28 s (bands at 30 k-points) to 1.7 min (bands at 320 k-points) on 16 vCPUs (Intel Xeon), summing to 5.7 min.", "BoltzTraP2, band interpolation and Boltzmann transport, 3 runs (19 atoms, 2 bands): from 1 s (214 irreducible k-points) to 2 s (85 irreducible k-points) on 4 vCPUs, summing to 5 s.", "Together these used 91 vCPU-minutes."]}}